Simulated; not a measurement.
{"formula": "MgTi2O5", "space_group": "P2_1", "property": "band gap under pressure", "method": {"name": "r²SCAN, from cells of slightly less and more volume with the shape and atoms relaxed, at 0 K", "program": "dft", "known_error": "In our tests of r²SCAN on nine mostly stiff crystals without moments, the gap's dE/d ln V was on average 1.0 eV from the measured one and its dE/dP 7 meV per GPa, though a soft crystal's error per GPa can be many times that."}, "notes": ["The remaining notes are on the crystal's structure and ground state.", "In a wide-gap oxide of Ti, V, Nb, Ta, Mo or W, the gap in r²SCAN is typically 0 to 15% below the measured edge of absorption, by our tests."], "values": {"gap_slope_with_pressure_meV_per_GPa": 9.8, "gap_slope_with_log_volume_eV": -1.68, "least_direct_gap_slope_with_log_volume_eV": -1.94, "hydrostatic_bulk_modulus_GPa": 172}, "measured": ["Measured on MgTi2O5 (karrooite (pseudobrookite type), Cmcm): bulk modulus 165 GPa (ordered cations, K' fixed at 4, high-pressure X-ray diffraction).", "Measured on MgTi2O5 (karrooite (pseudobrookite type), Cmcm): bulk modulus 158 GPa (disordered cations, K' fixed at 4, high-pressure X-ray diffraction).", "Measured on MgTi2O5 (alloy, Cmcm): bulk modulus 158 GPa (high-pressure single-crystal X-ray diffraction)."], "structure": {"cell": {"a": 5.215, "b": 9.976, "c": 10.534, "beta": 96.55}, "sites": [["Mg", "2a", 0.0117, 0.0009, 0.3967], ["Mg", "2a", 0.2316, 0.817, 0.9525], ["Mg", "2a", 0.3398, 1, 0.7331], ["Ti", "2a", 0.1024, 0.3174, 0.3765], ["Ti", "2a", 0.1094, 0.6823, 0.3776], ["Ti", "2a", 0.2237, 0.1882, 0.9571], ["Ti", "2a", 0.3194, 0.4984, 0.9359], ["Ti", "2a", 0.4449, 0.3125, 0.711], ["Ti", "2a", 0.4452, 0.6927, 0.7101], ["O", "2a", 0.0289, 0.0034, 0.5911], ["O", "2a", 0.0713, 0.6267, 0.9827], ["O", "2a", 0.0979, 0.3662, 0.9835], ["O", "2a", 0.1387, 0.1807, 0.7741], ["O", "2a", 0.1482, 0.8183, 0.7633], ["O", "2a", 0.1795, 0.3147, 0.5664], ["O", "2a", 0.1919, 0.6857, 0.5622], ["O", "2a", 0.2603, 0.1397, 0.3515], ["O", "2a", 0.2624, 0.8644, 0.3486], ["O", "2a", 0.2878, 0.5032, 0.7497], ["O", "2a", 0.4044, 0.3659, 0.3159], ["O", "2a", 0.4051, 0.0079, 0.9306], ["O", "2a", 0.4137, 0.6377, 0.3186], ["O", "2a", 0.4787, 0.1816, 0.1059], ["O", "2a", 0.4902, 0.8202, 0.1088]], "relaxed_in": "r²SCAN", "starting_structure": "a calculated one from the Materials Project"}, "ground_state": {"method": "r²SCAN", "program": "dft", "energy_above_hull_meV_per_atom": 0, "band_gap_eV": 3.4, "magnetic_order": "none"}, "notes_on_the_results": {"notes": ["With 2% less and more volume (steps of 0.02 in ln V), and the shape and atoms relaxed, the pressure changes by +3.59 and −3.29 GPa, which is a bulk modulus of 172 GPa. Each 1% of volume changes a by 0.32%, b by 0.43% and c by 0.25%, and the angles too.", "The r²SCAN gap changes by +32 meV when squeezed and by −35 meV when stretched, so dE/d ln V is −1.68 eV and dE/dP is 9.8 meV per GPa.", "The least direct gap changes by +37 meV when squeezed and by −40 meV when stretched, so its dE/d ln V is −1.94 eV and its dE/dP is 11.3 meV per GPa."]}, "run_times": {"this_property": ["r²SCAN relaxation in a fixed cell, 7 runs (48 atoms, 72 k-points): from 1.8 min (3 steps) to 3.6 min (5 steps) on 16 vCPUs (Intel Xeon), summing to 19 min.", "r²SCAN single point with band energies, 3 runs (48 atoms, 20 k-points, bands at 72 k-points): 40 to 75 s each on 16 vCPUs, summing to 2.8 min.", "Together these used 5.8 vCPU-hours."]}}